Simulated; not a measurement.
{"formula": "Sr2CaWO6", "space_group": "I4/m", "property": "point defect", "of": {"defect": "Nb on W's site"}, "method": {"name": "HSE06 supercell at one k-point, with the atoms held where r²SCAN left them after a search in PBEsol, and corrected for its size", "program": "VASP 6.6.1, with our DFT code for the band gap and the permittivities, and pydefect 0.10.1 for the correction"}, "notes": ["Charges from +1 to −1 were calculated, in a supercell of 60 atoms whose images lie 10.0 Å apart. There, at one mean-value k-point, away from Γ, VASP relaxed ten defect structures with PBEsol, and then, with r²SCAN, the best at each charge that the defect held. A relaxation stops, often at its first step in the second functional, once it is predicted to gain under 4 meV more in the first or 8 meV in the second, and that gain is counted. One that runs out of steps may have up to 50 meV left. The size correction (after Kumagai and Oba) uses a static permittivity of 18 to 32 by axis.", "Where Nb has a partly filled d or f shell, its levels are less sure, since its structures and spins come from semilocal functionals, and a hybrid too can misplace such a shell.", "This Nb has no valence electron left to give once the defect's charge is −1, so at +1 the further holes are on the host's atoms. Only the nearest neighbours are listed, so longer bonds may be left out.", "In such a compound of W, HSE06's gap may be too wide as well as too narrow, and the levels' depths err with it.", "The remaining notes are on the crystal's structure and ground state.", "A real form can lie above another if it is made at high pressure or temperature. DFT can also misrank two forms, as r²SCAN puts rutile above anatase, and hcp Co above bcc.", "In a wide-gap oxide of Ti, V, Nb, Ta, Mo or W, the gap in r²SCAN is typically 0 to 15% below the measured edge of absorption, by our tests."], "caution": "Some of these results are doubtful; see the notes after them.", "values": {"host_band_gap_eV": 4.53, "stable_charges": [1, -1], "further_charges_may_be_stable": true, "transition_levels": [{"charges": "+1/-1", "above_valence_band_eV": 1.46, "below_conduction_band_eV": 3.07}]}, "structure": {"cell": {"a": 5.754, "c": 8.355}, "sites": [["Sr", "4d", 0, 0.5, 0.25], ["Ca", "2a", 0, 0, 0], ["W", "2b", 0, 0, 0.5], ["O", "4e", 0, 0, 0.2694], ["O", "8h", 0.2091, 0.3366, 0]], "relaxed_in": "r²SCAN", "starting_structure": "a calculated one from the Materials Project"}, "ground_state": {"method": "r²SCAN", "program": "our DFT code", "energy_above_hull_meV_per_atom": 17, "magnetic_order": "none"}, "notes_on_the_results": {"notes": ["The perfect crystal gains by a distortion that a defect or a carrier set off in another calculation, so it is probably unstable at 0 K, and these numbers are for the undistorted form.", "VASP then ran HSE06 on three of the defect's structures and on the perfect cell, with the atoms held. Those are the states that were stable in r²SCAN or might become so, with any other spin that lay lowest in PBEsol but that neither of the two could hold, and the hybrid hasn't tested any other charge. The valence-band top is the perfect cell's highest level, moved by r²SCAN's step from its k-point to the true top, and the gap of 4.5 eV is HSE06's by our DFT code. These values leave out spin–orbit coupling, which narrows the ground state's gap by 0.03 eV.", "As the Fermi level rises through the gap, the defect's charge goes from +1 to −1. (+1/−1) lies 1.46 eV above the valence-band top and 3.07 eV below the conduction-band bottom. It takes more than one electron at once, but there the charge 0 lies 0.02 eV higher, so near that a negative U isn't shown.", "Counting from the valence-band top, the study from r²SCAN's energies, in the same gap, has (+1/0) at 1.27 eV; (0/−1) at 1.43 eV.", "At a charge of −1, it has 6 O at 2.00 Å, where W had 6 O at 1.92 Å. At a charge of +1, it has 6 O at 1.89 to 2.23 Å, where W had 6 O at 1.92 Å, and lies 0.3 Å off the site, and one O atom has moved 1.0 Å off its site, and two O have formed a bond of 1.48 Å.", "The remaining notes are on the crystal's structure and ground state.", "The crystal lies 17 meV per atom above another structure of this formula, a measured one (COD 2104688) in space group P2_1/c."], "on_the_method": {"known_error": "Only two deep acceptors' levels were checked, which were 0.06 and 0.13 eV deeper than measured."}}, "run_times": {"this_property": ["Our DFT code, HSE06 single point with band energies (10 atoms, 4×4×4 k-mesh, bands at 3 k-points): 25 s on 16 vCPUs (AMD EPYC).", "Our DFT code, r²SCAN single point with band energies (10 atoms, 5×5×5 k-mesh, bands at 4 k-points): 8 s on 4 vCPUs (AMD EPYC).", "Our DFT code, r²SCAN DFPT Γ-point phonons, permittivity and Born charges with their ground state (10 atoms, 4×4×4 k-mesh, further k-points of its own for the field's response): 13 s on 16 vCPUs (AMD EPYC).", "pydefect, finite-size charge corrections, 11 runs: 2 s each on 4 vCPUs, summing to 22 s.", "Its runs, timed or not, include those on the perfect crystal, and the semilocal search for the defect's structures."]}}